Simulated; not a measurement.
{"formula": "CuInGeS4", "space_group": "I-4", "property": "relaxed structure and formation energy", "method": {"name": "r²SCAN", "program": "dft", "known_error": "On compounds other than oxides and halides in our tests, it missed measured formation enthalpies by 0.06 eV per atom and volumes by 1.6% on average. Its competing phases and elements may have used any of our builds. Put on one zero, their energies agreed within 0.13 meV per atom in nine of ten, but about one magnetic run in fifty ended in another state."}, "notes": ["A learned potential took the relaxation's first steps, and DFT finished it. No distortion of lower symmetry was looked for, except any that an order of spins or orbitals brings, so the crystal may be unstable against one.", "The hull is built from a list of measured and predicted phases of these elements, in the same method. Most of those were relaxed by a learned potential and then loosely by DFT, which in a few left the potential's cell as it was.", "In our tests the cohesive energies of 22 transition metals missed by 0.4 eV per atom on average, and a compound carries its elements' errors in proportion.", "Our list of phases has no other structure of this formula, so none was compared.", "The relaxed crystal is itself among the listed phases, one from the Materials Project.", "r²SCAN puts Cu's and Ag's filled d levels too high, so such a compound's gap is typically 0.6 to 1.1 eV too narrow, and can close."], "values": {"formation_energy_eV_per_atom": -0.547, "energy_above_hull_meV_per_atom": 0, "cohesive_energy_eV_per_atom": 3.69, "band_gap_eV": 1.56, "gap_is_direct": true, "least_direct_gap_eV": 1.56, "density_g_per_cm3": 4.02, "volume_Å3_per_atom": 22.39, "magnetic_order": "none", "dimensions_of_bonding": 3, "is_polar": false, "nearest_neighbours_Å": {"Ge–S": 2.23, "Cu–S": 2.3, "In–S": 2.49}, "neighbours": {"Cu": "4 S at 2.30 Å [CuS₄ tetrahedron]", "In": "4 S at 2.49 Å [InS₄ tetrahedron, angles 107 to 114°]", "Ge": "4 S at 2.23 Å [GeS₄ tetrahedron, angles 106 to 117°]", "S": "1 Ge at 2.23 Å, 1 Cu at 2.30 Å and 1 In at 2.49 Å"}, "shortest_distances_of_other_pairs_Å": {"Cu–Ge": 3.76, "In–Ge": 3.76, "Cu–In": 3.94}, "lowest_mixture_of_other_formulas": [{"formula": "CuIn5S8", "space_group": "F-43m", "share_of_atoms": 0.4, "formation_energy_eV_per_atom": -0.738, "structure_is_from": "the Materials Project"}, {"formula": "Cu5Ge2S7", "space_group": "C2", "share_of_atoms": 0.32, "formation_energy_eV_per_atom": -0.427, "structure_is_by_analogy": true}, {"formula": "GeS2", "space_group": "P2_1/c", "share_of_atoms": 0.274, "formation_energy_eV_per_atom": -0.402, "structure_is_from": "the Materials Project"}, {"formula": "Ge", "share_of_atoms": 0.006}], "energy_above_that_mixture_meV_per_atom": -5}, "measured": ["Measured on CuInGeS4 (tetragonal): density 4.02 g/cm³ (directly measured density).", "Measured on CuInGeS4 (tetragonal): density 4.09 g/cm³ (calculated from X-ray cell).", "Measured on CuInGeS4 (tetragonal): density 4.0777 g/cm³ (calculated from X-ray cell)."], "structure": {"cell": {"a": 5.573, "c": 10.092}, "sites": [["Cu", "2a", 0, 0, 0], ["In", "2b", 0, 0, 0.5], ["Ge", "2c", 0, 0.5, 0.25], ["S", "8g", 0.2264, 0.2444, 0.1342]], "relaxed_in": "r²SCAN", "before_relaxation": {"source": "a calculated one from the Materials Project", "space_group": "I-4", "cell": {"a": 5.616, "c": 10.17}, "sites": [["Cu", "2a", 0, 0, 0], ["In", "2b", 0, 0, 0.5], ["Ge", "2c", 0, 0.5, 0.25], ["S", "8g", 0.2269, 0.2422, 0.1343]]}}, "notes_on_the_results": {"notes": ["Through its 4 S, Cu shares corners with 4 In and 4 Ge. Through its 4 S, In shares corners with 4 Cu and 4 Ge. Through its 4 S, Ge shares corners with 4 Cu and 4 In.", "The formation energy is relative to fcc Cu, tetragonal In, diamond Ge and orthorhombic S₈.", "No moments survive from a start with parallel spins.", "The band gap is direct, at Γ."]}, "run_times": {"relaxation_and_ground_state": ["The learned potential PET-MAD, first guess at the structure, which DFT may not use (7 atoms): 9 s on 4 vCPUs (AMD EPYC).", "r²SCAN single point, 2 runs (7 atoms): 12 s (4×4×4 k-mesh, spin-polarised) and 13 s (245 k-points) on 4 vCPUs (AMD EPYC).", "r²SCAN relaxation (7 atoms, 4×4×4 k-mesh, 4 steps): 12 s on 4 vCPUs (AMD EPYC).", "r²SCAN single point with band energies, 2 runs (7 atoms, 4×4×4 k-mesh): 7 s (bands at 3 k-points) and 18 s (bands at 80 k-points) on 4 vCPUs (AMD EPYC).", "Together these used 4.7 vCPU-minutes."]}}